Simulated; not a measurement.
{"formula": "Al4B6O15", "space_group": "R3", "property": "point defect", "of": {"defect": "interstitial O"}, "method": {"name": "r²SCAN supercell at one k-point, searched from several starting structures in PBEsol, corrected for its size, and set against HSE06's band edges", "program": "VASP 6.6.1, with our DFT code for the band edges and the permittivity, and pydefect 0.10.1 for the correction", "known_error": "This sort of defect wasn't checked systematically, but donors' levels deeper than 0.1 eV were 0.4 eV from measured ones on average, and anion vacancies' 0.6 eV; formation energies were 0.5 eV off for Schottky and Frenkel pairs, nearly all in halides, and a like calculation of neutral oxygen vacancies was 0.8 eV off."}, "notes": ["Charges from +2 to −2 were calculated, in a supercell of 100 atoms whose images lie 10.9 Å apart. There, at one mean-value k-point, away from Γ, VASP relaxed 17 defect structures with PBEsol, and then, with r²SCAN, the best at each charge that the defect held. A relaxation stops, often at its first step in the second functional, once it is predicted to gain under 4 meV more in the first or 8 meV in the second, and that gain is counted. One that runs out of steps may have up to 50 meV left. The size correction (after Kumagai and Oba) uses a static permittivity of 5.2 to 6.0 by axis.", "The remaining notes are on the crystal's structure and ground state.", "The gap in r²SCAN is typically 20 to 30% too narrow, by our tests."], "caution": "Some of these results are doubtful; see the notes after them.", "values": {"host_band_gap_eV": 7.76, "stable_charges": [1, 0, -1, -2], "transition_levels": [{"charges": "+1/0", "above_valence_band_eV": 0.42, "below_conduction_band_eV": 7.34}, {"charges": "0/-1", "above_valence_band_eV": 2.56, "below_conduction_band_eV": 5.2}, {"charges": "-1/-2", "above_valence_band_eV": 3.53, "below_conduction_band_eV": 4.23}], "formation_energy_with_fermi_level_at_valence_band_top_eV": {"+1": 2.28, "0": 2.7, "-1": 5.26, "-2": 8.79}, "formation_energy_with_fermi_level_in_mid_gap_eV": 1.02, "growth_for_these_energies": {"favours_the_defect": "most", "chemical_potentials_from_elements_at_0_K_eV": {"O": -1.1}, "in_equilibrium_with": ["O₂ gas at 1000 K and 1 bar"]}, "opposite_growth": {"chemical_potentials_from_elements_at_0_K_eV": {"O": -4.16}, "in_equilibrium_with": ["solid B₆O from the Materials Project", "solid Al₈O₅(BO₄)(BO₃)₃"], "adds_to_formation_energy_eV": 3.06}, "unpaired_electrons": {"+1": 1, "0": 0, "-1": 1, "-2": 0}, "capture_of_a_carrier": {"charge_before": -1, "captures": "electron", "zero_phonon_line_eV": 4.23, "relaxation_energy_eV": 1.61, "mean_phonon_energy_meV": 114, "huang_rhys_factor": 14.2, "classical_barrier_to_nonradiative_capture_eV": 1.07, "emission_peak_if_radiative_eV": 2.62, "emission_width_at_300_K_eV": 1.02}}, "structure": {"cell": {"a": 11.44, "c": 6.48}, "sites": [["Al", "3a", 0, 0, 0], ["Al", "9b", 0.0243, 0.7675, 0.0578], ["B", "9b", 0.185, 0.0422, 0.3136], ["B", "9b", 0.1968, 0.1356, 0.6579], ["O", "9b", 0.0578, 0.155, 0.1805], ["O", "9b", 0.0702, 0.6844, 0.2594], ["O", "9b", 0.1549, 0.1176, 0.8594], ["O", "9b", 0.1622, 0.0274, 0.5254], ["O", "9b", 0.1748, 0.7979, 0.8999]], "relaxed_in": "r²SCAN", "starting_structure": "a calculated one from the Materials Project"}, "ground_state": {"method": "r²SCAN", "program": "our DFT code", "energy_above_hull_meV_per_atom": 0, "magnetic_order": "none"}, "notes_on_the_results": {"notes": ["Aligned by the mean electrostatic potential, HSE06's valence-band top lies 0.90 eV below r²SCAN's, and its conduction-band bottom 0.27 eV above r²SCAN's, whose gap is 6.59 eV with the supercell's settings. Unless it is said below, a deep level stays put while those edges move, so its depth changes by that edge's shift.", "At a charge of −2, it has 2 B at 1.43 Å. At a charge of −1, with one unpaired electron and 66% of the atoms' spin on one O, it has 2 B at 1.54 to 1.57 Å. At a charge of 0, it has 1 B at 1.42 Å and 1 O at 1.47 Å. At a charge of +1, with one unpaired electron and 81% of the atoms' spin on two O, it has 1 O at 1.35 Å and 1 B at 1.49 Å.", "From its element at 0 K, whatever else that would form, it costs 1.10 eV less.", "At a charge of −1 the defect can capture an electron from the conduction-band bottom, which frees 4.23 eV. The atoms then move, by 1.4 amu^½ Å in mass-weighted distance, and give 1.61 eV to phonons, so the emission peaks at 2.62 eV. Of that relaxation, 0.46 eV is the correction for the cell's size, mostly for the ions' polarisation beyond it. The motion and its forces are only those within the cell. By the forces that set off that motion, the phonons' mean energy is 114 meV, and so the Huang–Rhys factor is 14. That makes the band 1.01 eV wide at half its height in the cold, and 1.02 eV at 300 K. The two states' parabolas cross 1.1 eV up, which is the classical barrier to capture without light. Any error in HSE06's gap passes into these energies. Stiff modes rule the phonons' mean energy, so the Huang–Rhys factor is a lower bound. The electron is taken from its band's edge, though by this method it first traps itself in this crystal, by 1.02 eV, which would lower the zero-phonon line by as much. In our tests in GaN, this method's emission peaks were 0.15 to 0.9 eV too low.", "With the Fermi level at the valence-band top, the formation energy is 4.33 eV at a charge of +2. By these runs that charge is never stable, and in a larger cell the defect may not keep it.", "O₂ is taken as no richer than at 1000 K and 1 bar, and all else is at 0 K. With the Fermi level less than 3.37 eV below the conduction-band bottom its energy is below zero, so it would form until it had pushed the Fermi level back.", "The level (+1/0) lies inside r²SCAN's own valence band, and would leave the gap if it moved with that edge to HSE06's. By this method, the last hole at a charge of +1 is bound hardly more deeply, if at all, than one that traps itself in the perfect crystal, which gains 0.89 eV with its self-interaction avoided. So it may belong or pass to the host, and that charge may not be stable. Each charge's spin was chosen at a k-point that splits degenerate levels, and in PBEsol unless another came close there, so a higher one may be the true one. Only its likeliest places were calculated, so a lower one may have been missed. Only the nearest neighbours are listed, so longer bonds may be left out. HSE06 often makes so wide a gap too narrow, by a few tenths of an eV or, in the widest, by over 2 eV, so levels may lie further from one edge or both than is given, and one just inside the true gap may be missed. The edges' error also passes into the formation energies of charged states, and of those with a shallow or localised carrier."]}, "run_times": {"this_property": ["Our DFT code, r²SCAN single point (25 atoms, 54 k-points): 15 s on 4 vCPUs (AMD EPYC).", "Our DFT code, HSE06 single point (25 atoms, 3×3×3 k-mesh): 25 s on 16 vCPUs (AMD EPYC).", "Our DFT code, r²SCAN single point with band energies (25 atoms, 80 k-points, bands at 4 k-points): 16 s on 4 vCPUs (AMD EPYC).", "Our DFT code, r²SCAN DFPT Γ-point phonons, permittivity and Born charges with their ground state (25 atoms, 54 k-points, further k-points of its own for the field's response): 46 s on 16 vCPUs (AMD EPYC).", "pydefect, finite-size charge corrections, 19 runs: 2 to 3 s each on 4 vCPUs, summing to 40 s.", "Its runs, timed or not, include those on the perfect crystal, and any on an element, but not those behind its hull of competing phases."]}}